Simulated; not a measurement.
{"layers_of": "I", "formula": "I", "series": "Only the coverage changes.", "face": "Mo₅Si₃(110)", "about": "Part of a network of reactions for the thermal atomic layer deposition of Mo5Si3 on itself. The slab was cut from the crystal at rev-vdW-DF2's lattice (a = 9.661, c = 4.905 Å), and is 6.8 Å thick, with its lowest 39% of atoms held and Si outermost. In rev-vdW-DF2 it had the lowest surface energy of 18 endings of 3 low-index faces that aren't polar, each in its smallest cell, at chemical potentials midway between those of the film's equilibria with its two neighbouring solids. In rev-vdW-DF2's tests of this slab with Cl, CO and an adatom, a finer k-mesh than the energies' moved an energy of adsorption by up to 0.01 eV (0.7%), a wider cell (where the site was the same) by 0.010 eV (0.5%), and more held layers by 0.11 eV (5.8%), where the percentages are of those energies' mean size.", "method": "Plane-wave PAW DFT in our DFT code. rev-vdW-DF2 made the structures and vibrations, from starts that learned potentials proposed, and r²SCAN+rVV10, optB88-vdW and RPBE are single points on those structures. optB88-vdW is close kin to rev-vdW-DF2, so their agreement shows little. RPBE has no dispersion, so it binds large fragments too weakly, to the slab and to each other. A star marks what is adsorbed. Energies are electronic, with no zero-point energy unless they say so. PET-MAD ran with D3 dispersion. The slab is Mo30Si24, with its lowest 21 atoms held, in a cell of 1.01 nm² by 22.5 Å, with a dipole correction. Its k-mesh is 2×2 shifted for structures and 3×3 for energies, which are extrapolated from a Gaussian smearing of 0.2 eV. Each energy had a search for lower electronic states. rev-vdW-DF2's also tested for a magnet, and the other methods have spin only where it found one. Each layer is the lowest that was found with every copy whole and touching the slab, and with no atom of the slab over about 1.8 Å from its site. It has to repeat with the cell, so an order that doesn't fit is missed. Copies may not come within bonding distance, of about 1.25 single bonds, except by metal, Si or B atoms, or as bare P. Nothing here tests a layer against breaking up, or against a compound of the film.", "known_errors": ["Against 9 binding energies of H, O and small molecules on Ru, Rh and Ir, derived from measurements, the mean absolute error was 0.33 eV (29% of the mean size) in rev-vdW-DF2, 0.49 (43%) in r²SCAN+rVV10, 0.33 (29%) in optB88-vdW and 0.29 (25%) in RPBE. In rev-vdW-DF2, all of them were too strong. RPBE's error is mostly that of NH₃ and two alkanes, which it binds too weakly or not at all. In rev-vdW-DF2, 7 differences between them of over 0.2 eV (0.61 on average) were 25% off, and 100% had the right sign. So rev-vdW-DF2 missed our pass mark (0.2 eV and 25%, with differences under 50% off and 85% right in sign). Trends between faces are barely tested. No measured case had a halogen, a precursor or a large ligand, or was on Mo or a compound.", "Against the 7 densest layers seen in vacuum on Ru and Rh, the mean absolute error was 0.10 of a layer (17% of the mean size) in rev-vdW-DF2, 0.14 (23%) in r²SCAN+rVV10, 0.10 (17%) in optB88-vdW and 0.08 (14%) in RPBE. Ours end where one more molecule binds by under 30 kT, partly at assumed temperatures, and Cl's and Br's were 56% and 31% too dense in rev-vdW-DF2, though slow sticking may limit the measured ones. Against 2 measured falls of binding with coverage on Ru, the mean absolute error was 0.18 eV (41% of the mean size) in rev-vdW-DF2, 0.15 (34%) in r²SCAN+rVV10, 0.18 (40%) in optB88-vdW and 0.07 (16%) in RPBE. So rev-vdW-DF2 met our pass mark (20% in the layers, and 0.2 eV and 50% in the falls). No measured case was of a large ligand, or on Mo or a compound.", "For 42 random fragments and faces, a search twice as long from another seed differed by 0.010 eV a copy on average over 216 counts (4% of their mean change with coverage), and 0.24 at worst, where no atom of the slab had moved by over 0.8 Å. Where one had, it was 0.037 eV a copy on average over 69 counts (11% of their mean change with coverage), and 0.23 at worst.", "In 54 random cases with no spin in the narrower cells, VASP's r²SCAN+rVV10 gave the changes in a copy's mean energy with coverage within 0.011 eV of this program's on average (2.4% of their mean size), and 0.05 eV at worst."], "search": "At each count the learned potential PET-MAD began 64 to 80 relaxations, of ordered and random arrangements and of changes to the lowest. Another learned potential also ranked the lowest, with short anneals. DFT relaxed up to 4 of each count, and a lower one may exist.", "reaction": "½ I2(g) → I*", "how_to_read": "A further copy's energy is the mean for those added since the row before. Structures have z from the clean slab's highest atom. Only the last listed copy vibrates, with everything else still, and it needn't be a typical one.", "clean_face_in_rev-vdW-DF2": {"sides_Å": [[10.04, 0.0], [-0.74, 10.01]], "repeats_of_its_smallest_cell": 3, "work_function_eV": 4.92, "highest_atoms_Å": "Mo 1.76 9.10 -2.03; Mo 5.35 5.76 -2.03; Mo 8.95 2.43 -2.03; Mo 5.74 2.58 -2.03; Mo 8.59 9.25 -2.03; Mo 2.15 5.92 -2.03; Si 4.12 0.83 -0.90; Si 6.97 7.51 -0.90; Si 0.53 4.17 -0.90; Mo 3.24 3.49 -1.02; Mo 6.84 0.16 -1.02; Mo -0.35 6.83 -1.02; Mo 1.40 1.51 -1.02; Mo 4.26 8.19 -1.02; Mo 7.85 4.85 -1.02; Si 0.16 9.18 0.00; Si 3.75 5.84 0.00; Si 7.34 2.50 0.00; Si 1.95 7.51 0.00; Si 5.55 4.17 0.00; Si 9.14 0.83 0.00"}, "layers": [{"copies": 1, "per_nm²": 1.0, "each_further_copy_eV": {"rev-vdW-DF2": -1.98, "r²SCAN+rVV10": -2.1, "optB88-vdW": -1.98, "RPBE": -1.47, "range": "0.63 eV, 33% of their mean size (0.12 eV without RPBE)", "signs": "agree"}, "in_rev-vdW-DF2": {"copies_by_their_bonds": {"I to 2 Mo": 1}, "bonds_to_the_slab_Å": {"I–Mo": "2.81"}, "mean_bader_charge_e": -0.34, "work_function_eV": 4.85, "largest_move_of_a_slab_atom_Å": 0.13, "the_last_copy's_wavenumbers_cm-1": "37 81 128", "structure_Å": "I -1.27 5.84 1.58"}}, {"copies": 2, "per_nm²": 2.0, "each_further_copy_eV": {"rev-vdW-DF2": -1.93, "r²SCAN+rVV10": -2.05, "optB88-vdW": -1.94, "RPBE": -1.4, "range": "0.65 eV, 36% of their mean size (0.12 eV without RPBE)", "signs": "agree"}, "mean_of_all_copies_eV": {"rev-vdW-DF2": -1.96, "r²SCAN+rVV10": -2.07, "optB88-vdW": -1.96, "RPBE": -1.44}, "in_rev-vdW-DF2": {"copies_by_their_bonds": {"I to 2 Mo": 2}, "bonds_to_the_slab_Å": {"I–Mo": "2.82"}, "to_the_nearest_other_copy_Å": "4.93", "mean_bader_charge_e": -0.34, "work_function_eV": 4.79, "largest_move_of_a_slab_atom_Å": 0.14, "the_last_copy's_wavenumbers_cm-1": "38 80 127", "structure_Å": "I 8.76 5.85 1.58; I 2.33 2.50 1.58"}}, {"copies": 3, "per_nm²": 3.0, "each_further_copy_eV": {"rev-vdW-DF2": -1.87, "r²SCAN+rVV10": -1.99, "optB88-vdW": -1.88, "RPBE": -1.32, "range": "0.67 eV, 38% of their mean size (0.12 eV without RPBE)", "signs": "agree"}, "mean_of_all_copies_eV": {"rev-vdW-DF2": -1.93, "r²SCAN+rVV10": -2.04, "optB88-vdW": -1.93, "RPBE": -1.4}, "in_rev-vdW-DF2": {"copies_by_their_bonds": {"I to 2 Mo": 3}, "bonds_to_the_slab_Å": {"I–Mo": "2.82"}, "to_the_nearest_other_copy_Å": "4.90", "mean_bader_charge_e": -0.34, "work_function_eV": 4.74, "largest_move_of_a_slab_atom_Å": 0.14, "the_last_copy's_wavenumbers_cm-1": "39 80 126", "structure_Å": "I 5.17 9.18 1.59; I 8.77 5.84 1.58; I 2.32 2.50 1.59"}}, {"copies": 4, "per_nm²": 4.0, "each_further_copy_eV": {"rev-vdW-DF2": -1.24, "r²SCAN+rVV10": -1.33, "optB88-vdW": -1.25, "RPBE": -0.79, "range": "0.54 eV, 47% of their mean size (0.09 eV without RPBE)", "signs": "agree"}, "mean_of_all_copies_eV": {"rev-vdW-DF2": -1.76, "r²SCAN+rVV10": -1.87, "optB88-vdW": -1.76, "RPBE": -1.25}, "in_rev-vdW-DF2": {"copies_by_their_bonds": {"I to 2 Mo": 3, "I to 1 Si": 1}, "bonds_to_the_slab_Å": {"I–Mo": "2.80 to 2.83", "I–Si": "2.56"}, "to_the_nearest_other_copy_Å": "3.82 to 4.93", "mean_bader_charge_e": -0.34, "work_function_eV": 4.87, "largest_move_of_a_slab_atom_Å": 0.15, "the_last_copy_is_bonded": "I to 2 Mo", "the_last_copy's_wavenumbers_cm-1": "38 79 126", "structure_Å": "I 5.17 9.21 1.55; I 2.33 2.48 1.55; I 3.75 5.83 2.69; I 8.77 5.84 1.58"}}, {"copies": 5, "per_nm²": 5.0, "each_further_copy_eV": {"rev-vdW-DF2": -1.25, "r²SCAN+rVV10": -1.34, "optB88-vdW": -1.26, "RPBE": -0.79, "range": "0.55 eV, 47% of their mean size (0.09 eV without RPBE)", "signs": "agree"}, "mean_of_all_copies_eV": {"rev-vdW-DF2": -1.66, "r²SCAN+rVV10": -1.76, "optB88-vdW": -1.66, "RPBE": -1.15}, "in_rev-vdW-DF2": {"copies_by_their_bonds": {"I to 2 Mo": 3, "I to 1 Si": 2}, "bonds_to_the_slab_Å": {"I–Mo": "2.79 to 2.83", "I–Si": "2.56"}, "to_the_nearest_other_copy_Å": "3.82 to 4.94", "mean_bader_charge_e": -0.34, "work_function_eV": 4.96, "largest_move_of_a_slab_atom_Å": 0.16, "the_last_copy_is_bonded": "I to 2 Mo", "the_last_copy's_wavenumbers_cm-1": "39 92 137", "structure_Å": "I 5.54 4.18 2.69; I 0.15 9.18 2.69; I 5.18 9.17 1.58; I 8.80 5.81 1.52; I 2.30 2.53 1.52"}}, {"copies": 6, "per_nm²": 6.0, "each_further_copy_eV": {"rev-vdW-DF2": -1.19, "r²SCAN+rVV10": -1.26, "optB88-vdW": -1.21, "RPBE": -0.68, "range": "0.58 eV, 53% of their mean size (0.07 eV without RPBE)", "signs": "agree"}, "mean_of_all_copies_eV": {"rev-vdW-DF2": -1.58, "r²SCAN+rVV10": -1.68, "optB88-vdW": -1.59, "RPBE": -1.07}, "in_rev-vdW-DF2": {"copies_by_their_bonds": {"I to 1 Si": 3, "I to 2 Mo": 3}, "bonds_to_the_slab_Å": {"I–Mo": "2.79", "I–Si": "2.56"}, "to_the_nearest_other_copy_Å": "3.82", "mean_bader_charge_e": -0.33, "work_function_eV": 5.03, "largest_move_of_a_slab_atom_Å": 0.16, "the_last_copy_is_bonded": "I to 2 Mo", "the_last_copy's_wavenumbers_cm-1": "38 92 137", "structure_Å": "I 0.17 9.17 2.70; I 3.77 5.84 2.70; I 7.36 2.50 2.70; I 2.32 2.51 1.52; I 8.76 5.85 1.52; I 5.17 9.18 1.52"}}, {"copies": 7, "per_nm²": 7.0, "each_further_copy_eV": {"rev-vdW-DF2": -0.83, "r²SCAN+rVV10": -0.93, "optB88-vdW": -0.77, "RPBE": -0.09, "range": "0.84 eV, 128% of their mean size (0.16 eV without RPBE)", "signs": "agree"}, "mean_of_all_copies_eV": {"rev-vdW-DF2": -1.47, "r²SCAN+rVV10": -1.57, "optB88-vdW": -1.47, "RPBE": -0.93}, "in_rev-vdW-DF2": {"copies_by_their_bonds": {"I to 2 Mo": 3, "I to 2 Si": 2, "I to 1 Si": 2}, "bonds_to_the_slab_Å": {"I–Mo": "2.78 to 2.81", "I–Si": "2.60 to 2.73"}, "to_the_nearest_other_copy_Å": "3.73 to 4.03", "mean_bader_charge_e": -0.31, "work_function_eV": 4.91, "largest_move_of_a_slab_atom_Å": 0.18, "the_last_copy_is_bonded": "I to 2 Mo", "the_last_copy's_wavenumbers_cm-1": "40 83 131", "structure_Å": "I 8.95 9.63 2.43; I 5.00 5.38 2.43; I 8.87 5.75 1.48; I 7.34 2.50 2.76; I 1.95 7.51 2.76; I 5.07 9.27 1.48; I 2.33 2.50 1.54"}}, {"copies": 8, "per_nm²": 8.0, "each_further_copy_eV": {"rev-vdW-DF2": 0.06, "r²SCAN+rVV10": 0.09, "optB88-vdW": 0.13, "RPBE": 0.98, "range": "0.92 eV, 292% of their mean size (0.07 eV without RPBE)", "signs": "agree"}, "mean_of_all_copies_eV": {"rev-vdW-DF2": -1.28, "r²SCAN+rVV10": -1.36, "optB88-vdW": -1.27, "RPBE": -0.69}, "in_rev-vdW-DF2": {"copies_by_their_bonds": {"I to 1 Si": 3, "I to 2 Mo and 1 Si": 2, "I to 2 Si": 2, "I to 2 Mo": 1}, "bonds_to_the_slab_Å": {"I–Mo": "2.77 to 2.83", "I–Si": "2.59 to 2.94"}, "to_the_nearest_other_copy_Å": "3.41 to 3.77", "mean_bader_charge_e": -0.3, "work_function_eV": 4.89, "largest_move_of_a_slab_atom_Å": 0.19, "the_last_copy_is_bonded": "I to 2 Si", "the_last_copy's_wavenumbers_cm-1": "58 67 111", "structure_Å": "I 7.65 2.48 2.73; I 5.76 8.63 1.32; I 8.74 5.87 1.47; I 1.61 3.17 1.27; I 4.04 0.91 2.03; I 9.27 9.63 2.47; I 2.00 7.21 2.73; I 5.03 5.06 2.47"}}, {"copies": 9, "per_nm²": 9.0, "each_further_copy_eV": {"rev-vdW-DF2": 1.07, "r²SCAN+rVV10": 1.28, "optB88-vdW": 1.09, "RPBE": 1.76, "range": "0.69 eV, 53% of their mean size (0.21 eV without RPBE)", "signs": "agree"}, "mean_of_all_copies_eV": {"rev-vdW-DF2": -1.02, "r²SCAN+rVV10": -1.07, "optB88-vdW": -1.01, "RPBE": -0.42}, "in_rev-vdW-DF2": {"copies_by_their_bonds": {"I to 1 Si": 6, "I to 2 Mo and 1 Si": 3}, "bonds_to_the_slab_Å": {"I–Mo": "2.73", "I–Si": "2.71 to 2.84"}, "to_the_nearest_other_copy_Å": "3.47", "mean_bader_charge_e": -0.26, "work_function_eV": 5.22, "largest_move_of_a_slab_atom_Å": 0.26, "the_last_copy_is_bonded": "I to 1 Si", "the_last_copy's_wavenumbers_cm-1": "75 82 84", "structure_Å": "I 5.01 2.90 2.60; I 1.42 6.24 2.61; I 7.86 9.57 2.60; I 1.70 3.08 1.20; I 8.16 6.41 1.20; I 4.56 9.75 1.20; I 8.57 3.13 2.61; I 4.98 6.47 2.60; I 1.39 9.81 2.60"}}], "denser_layers": "The search stopped once further copies bound over 3.5 eV more weakly than a lone one on PET-MAD. The last rows may lie past any real saturation.", "whether_the_methods_agree_on_further_copies": {"margin_eV": 0.05, "on_each_member's_sign": {"agree": 9, "disagree": 0}, "on_each_pair's_order": {"agree": 33, "disagree": 0, "too_close_to_tell": 3}}, "run_times": ["a search for a fragment's layers with the learned potential PET-MAD (64 atoms): 895 s on 16 vCPUs (AMD EPYC).", "anneals by molecular dynamics, and relaxations with a learned potential, and not DFT, 9 runs (55 to 63 atoms): 23 to 124 s each on one shared H100.", "relaxations with a learned potential, and not DFT, 9 runs (55 to 63 atoms): 1 to 2 s each on one shared H100.", "rev-vdW-DF2 relaxation of a slab in our DFT code, 28 runs (54 to 63 atoms): 20 to 375 s each on 16 vCPUs (AMD EPYC, Intel Xeon).", "rev-vdW-DF2 single point on a slab in our DFT code, with a search for lower electronic states, 11 runs (54 to 63 atoms): 14 to 582 s each on 16 vCPUs (AMD EPYC, Intel Xeon).", "r²SCAN+rVV10 single point on a slab in our DFT code, with a search for lower electronic states, 10 runs (54 to 63 atoms): 64 to 457 s each on 16 vCPUs (AMD EPYC, Intel Xeon).", "optB88-vdW single point on a slab in our DFT code, with a search for lower electronic states, 10 runs (54 to 63 atoms): 19 to 102 s each on 16 vCPUs (AMD EPYC, Intel Xeon).", "RPBE single point on a slab in our DFT code, with a search for lower electronic states, 10 runs (54 to 63 atoms): 15 to 55 s each on 16 vCPUs (AMD EPYC, Intel Xeon).", "rev-vdW-DF2 force constants of an adsorbate by finite differences in our DFT code, 9 runs (55 to 63 atoms): 48 to 324 s each on 16 vCPUs (AMD EPYC, Intel Xeon)."]}